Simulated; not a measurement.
{"formula": "Ba6Rh2PdAg", "space_group": "R3", "property": "plasma frequency and Fermi velocity", "method": {"name": "r²SCAN", "program": "The DFT code and BoltzTraP2 26.3.1", "known_error": "In our tests on 28 metals, its plasma frequencies missed the measured ones by 13% in the median and were mostly too high, most of all in the magnets Fe and FeSn, at 1.7 and 2.6 times the measured."}, "notes": ["BoltzTraP2 interpolated the bands from 112 irreducible k-points. The sums over the Fermi surface are at 300 K, without spin–orbit coupling. The plasma frequency is Drude's, unscreened. All electrons are taken to have one mean free path λ, which isn't calculated. Correlations that make electrons heavier are left out."], "values": {"plasma_frequency_eV": 2.19, "rms_fermi_velocity_1e5_m_per_s": 3.25, "resistivity_times_mean_free_path_1e-16_ohm_m2": 35.3, "lowest_plasma_frequency_eV": 1.91, "highest_plasma_frequency_eV": 2.66, "resistivity_times_mean_free_path_along_best_axis_1e-16_ohm_m2": 25.5, "resistivity_times_mean_free_path_along_worst_axis_1e-16_ohm_m2": 43.9}, "structure": {"cell": {"a": 7.94, "c": 21.698}, "sites": [["Ba", "9b", 0.0024, 0.3605, 0], ["Ba", "9b", 0.0106, 0.6213, 0.5038], ["Rh", "3a", 0, 0, 0.2442], ["Rh", "3a", 0, 0, 0.7416], ["Pd", "3a", 0, 0, 0.9346], ["Ag", "3a", 0, 0, 0.4407]], "relaxed_in": "r²SCAN", "starting_structure": "a calculated one from the Alexandria database"}, "ground_state": {"method": "r²SCAN", "program": "dft", "energy_above_hull_meV_per_atom": 71, "magnetic_order": "none"}, "notes_on_the_results": {"notes": ["The plasma frequency is 1.91 eV in the ab plane and 2.66 along c, with a root mean square of 2.19. On their own k-mesh, these sums have 0.69 states per eV and atom at the Fermi level.", "The resistivity times λ is 43.9 × 10⁻¹⁶ Ω m² in the ab plane and 25.5 along c, with a harmonic mean of 35.3."]}, "run_times": {"this_property": ["r²SCAN single point with band energies, 3 runs (10 atoms, 5×5×5 k-mesh): from 13 s (bands at 40 k-points) to 47 s (bands at 320 k-points) on 16 vCPUs (AMD EPYC), summing to 82 s.", "BoltzTraP2, band interpolation and Boltzmann transport, 2 runs (10 atoms): 2 s (4 bands, 40 irreducible k-points) and 3 s (5 bands, 112 irreducible k-points) on 4 vCPUs (AMD EPYC).", "Together these used 22 vCPU-minutes."]}}